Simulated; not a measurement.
{"formula": "La2Hf2O5S2", "space_group": "I4/mmm", "property": "electric field gradients and quadrupole couplings", "method": {"name": "r²SCAN", "program": "dft", "known_error": "In our tests on 74 crystals, 83 quadrupole couplings of various elements lay typically 10% from the measured ones, and within 25% four times in five, though small ones can be far off."}, "notes": ["The gradients are for atoms at rest. Vzz is the tensor's principal value of largest size. A coupling is the size of eQVzz/h, for the isotope's tabulated quadrupole moment Q (Stone, IAEA, INDC(NDS)-0833, 2021). A site's number counts its element's sites in the structure's order.", "Spin–orbit coupling is left out, which can move the gradients at and beside Hf. In our tests it moved some heavy elements' by next to nothing, and Bi's in Bi₂Se₃ by over half.", "The remaining notes are on the crystal's structure and ground state.", "The gap in r²SCAN is typically 20 to 30% too narrow, by our tests."], "structure": {"cell": {"a": 4.028, "c": 24.096}, "sites": [["La", "4e", 0, 0, 0.33], ["Hf", "4e", 0, 0, 0.0803], ["O", "2a", 0, 0, 0], ["O", "8g", 0, 0.5, 0.1019], ["S", "4e", 0, 0, 0.204]], "relaxed_in": "r²SCAN", "starting_structure": "a calculated one, made by putting other elements into a structure from the Materials Project or the Crystallography Open Database and relaxing it with the learned potential PET-OMat"}, "values": {"sites": {"La": {"Vzz_1e21_V_per_m2": 2.72, "asymmetry": 0.0, "Vzz_axis": "along c", "isotope": "139La", "quadrupole_coupling_size_MHz": 13.5, "highest_NQR_line_MHz": 2.9}, "Hf": {"Vzz_1e21_V_per_m2": 11.4, "asymmetry": 0.0, "isotope": "177Hf", "quadrupole_coupling_size_MHz": 926, "highest_NQR_line_MHz": 198}, "O1": {"Vzz_1e21_V_per_m2": 0.53, "asymmetry": 0.0, "isotope": "17O", "quadrupole_coupling_size_MHz": 0.328, "highest_NQR_line_MHz": 0.098}, "O2": {"Vzz_1e21_V_per_m2": 1.3, "asymmetry": 0.14, "isotope": "17O", "quadrupole_coupling_size_MHz": 0.802, "highest_NQR_line_MHz": 0.24}, "S": {"Vzz_1e21_V_per_m2": 0.64, "asymmetry": 0.0, "isotope": "33S", "quadrupole_coupling_size_MHz": 1.08, "highest_NQR_line_MHz": 0.539}}}, "ground_state": {"method": "r²SCAN", "program": "dft", "energy_above_hull_meV_per_atom": 0, "magnetic_order": "none"}, "run_times": {"this_property": ["r²SCAN single point with electric field gradients (11 atoms, 243 k-points): 8 s on 4 vCPUs (AMD EPYC)."]}}